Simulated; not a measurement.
{"formula": "YGaSi", "space_group": "I4_1md", "property": "plasma frequency and Fermi velocity", "method": {"name": "r²SCAN", "program": "The DFT code and BoltzTraP2 26.3.1", "known_error": "In our tests on 28 metals, its plasma frequencies missed the measured ones by 13% in the median and were mostly too high, most of all in the magnets Fe and FeSn, at 1.7 and 2.6 times the measured."}, "notes": ["BoltzTraP2 interpolated the bands from 8846 irreducible k-points. The sums over the Fermi surface are at 300 K, without spin–orbit coupling. The plasma frequency is Drude's, unscreened. All electrons are taken to have one mean free path λ, which isn't calculated. Correlations that make electrons heavier are left out."], "structure": {"cell": {"a": 4.096, "c": 14.074}, "sites": [["Y", "4a", 0, 0, 0], ["Ga", "4a", 0, 0, 0.4167], ["Si", "4a", 0, 0, 0.5829]], "relaxed_in": "r²SCAN", "starting_structure": "a calculated one from the Alexandria database"}, "values": {"plasma_frequency_eV": 2.17, "rms_fermi_velocity_1e5_m_per_s": 4.87, "resistivity_times_mean_free_path_1e-16_ohm_m2": 56.0, "lowest_plasma_frequency_eV": 2.04, "highest_plasma_frequency_eV": 2.24, "resistivity_times_mean_free_path_along_best_axis_1e-16_ohm_m2": 51.4, "resistivity_times_mean_free_path_along_worst_axis_1e-16_ohm_m2": 68.0}, "ground_state": {"method": "r²SCAN", "program": "dft", "energy_above_hull_meV_per_atom": 7, "magnetic_order": "none"}, "notes_on_the_results": {"notes": ["The plasma frequency is 2.24 eV in the ab plane and 2.04 along c, with a root mean square of 2.17. On their own k-mesh, these sums have 0.15 states per eV and atom at the Fermi level.", "The resistivity times λ is 51.4 × 10⁻¹⁶ Ω m² in the ab plane and 68.0 along c, with a harmonic mean of 56.0.", "The remaining notes are on the crystal's structure and ground state.", "The crystal lies 7 meV per atom above another structure of this formula, one from Alexandria in space group Imma."]}, "run_times": {"this_property": ["r²SCAN single point with band energies, 2 runs (6 atoms, 400 k-points): 12 s (bands at 87 k-points) and 15 s (bands at 161 k-points) on 4 vCPUs (AMD EPYC).", "r²SCAN single point with band energies, 11 runs (6 atoms, 400 k-points): from 8 s (bands at 320 k-points) to 43 s (bands at 3,159 k-points) on 16 vCPUs (AMD EPYC), summing to 3.5 min.", "BoltzTraP2, band interpolation and Boltzmann transport, 5 runs (6 atoms, 4 bands): from 4 s (87 irreducible k-points) to 90 s (3,159 irreducible k-points) on 4 vCPUs (AMD EPYC), summing to 1.9 min.", "BoltzTraP2, band interpolation and Boltzmann transport (6 atoms, 4 bands, 8,846 irreducible k-points): 6.8 min on 32 vCPUs (AMD EPYC).", "Together these used 4.7 vCPU-hours."]}}